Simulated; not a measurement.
{"formula": "K2NpTiO6", "space_group": "Fm-3m", "property": "refractive index and optical absorption", "method": {"name": "r²SCAN by independent particles, moved to HSE06's gap, without excitons, local fields, phonons or spin–orbit coupling", "program": "dft", "known_error": "We have no test on magnets, and in our tests on 54 other crystals with direct gaps over 1.2 eV, it missed the refractive index measured below the gap by 3% on average."}, "notes": ["In a magnet one shift for all transitions is crude, and those within an ion's own shell, which colour many such crystals, are missing. With Np, spin–orbit coupling could lower the edge by anything from almost nothing to about 1.2 eV, and no value from this spectrum is corrected for that. If p, d or f levels of Np form a band edge, spin–orbit coupling mixes them, which can brighten a weak or forbidden transition, though not one that parity forbids. r²SCAN misplaces the f levels of Np, so the transitions from or to them are unreliable.", "Spin–orbit coupling, which is left out, splits a partly filled f shell, and may change the gap and this spectrum markedly.", "The onsets share the error of HSE06's gap. We have no test on such magnets, and in our tests on four magnetic dioxides of actinides HSE06 missed the measured gap by 0.3 eV on average.", "The remaining notes are on the crystal's structure and ground state.", "A partly filled 5f shell has several states in r²SCAN, and a calculation can end in one that is up to 0.1 eV per atom above the lowest, with another gap and another ranking of the magnetic orders.", "The ground state's moments on neptunium are the spins alone, without the orbital moments that spin–orbit coupling brings. The real moments on neptunium, and their order, may be quite different, or they may vanish.", "r²SCAN puts the filled 5f levels of neptunium too high and the empty ones too low, so the real gap may be much wider than r²SCAN's, as it was by 1.5 to 2 eV in our tests of three dioxides.", "With spin–orbit coupling a gap in r²SCAN is usually too narrow, so it needn't be nearer the real one than the gap without.", "r²SCAN can choose the wrong magnetic order, or give one to a crystal that really has none."], "caution": "Some of these results are doubtful; see the notes after them.", "values": {"refractive_index_at_long_wavelengths": 2.26, "electronic_permittivity": 5.12, "refractive_index_at_589_nm": 2.38, "abbe_number": 14, "onset_of_direct_absorption_at_1_per_μm_eV": 3.69, "onset_above_band_gap_eV": 0.44, "onset_of_direct_absorption_at_10_per_μm_eV": 3.78, "direct_absorption_at_589_nm_per_μm": 0, "efficiency_of_an_ideal_solar_cell_0.5_μm_thick_by_direct_absorption_percent": 0.6}, "structure": {"cell": {"a": 8.094}, "sites": [["K", "8c", 0.25, 0.25, 0.25], ["Np", "4a", 0, 0, 0], ["Ti", "4b", 0.5, 0.5, 0.5], ["O", "24e", 0.2557, 0, 0]], "relaxed_in": "r²SCAN", "starting_structure": "a calculated one from the Alexandria database"}, "ground_state": {"method": "r²SCAN", "program": "dft", "energy_above_hull_meV_per_atom": 30, "magnetic_order": "antiferromagnetic"}, "notes_on_the_results": {"notes": ["Every transition is moved up by 1.34 eV, which makes the least direct gap 3.26 eV, as in HSE06. That is also its band gap, to within 0.02 eV.", "The transition across r²SCAN's least direct gap is forbidden or nearly so: its Kane energy 2|p|²/m is under 0.01 eV. The first transition at that point whose mean Kane energy is 1 eV or more lies 0.81 eV higher.", "Direct absorption that is under 1 per μm, but can still matter in a thick piece, begins at the least direct gap of 3.26 eV.", "The polarisations' onsets lie close together: their spread, from where one reaches 1 per μm to where all do, is 0.03 eV.", "Up to 10 eV, the mean ε₂, smoothed by 0.1 eV, has 5 peaks, of which the lowest in energy and the most prominent are 5.5 at 4.0 eV, 6.5 at 4.5 eV, 7.9 at 6.2 eV and 4.1 at 7.8 eV.", "The order of its spins splits polarisations that the given structure makes alike, so the spread of the onsets is unsure, and the birefringence may owe something to that order."]}, "run_times": {"this_property": ["HSE06 single point with band energies, 2 runs (20 atoms, 32 k-points, bands at 1 k-point, spin-polarised): 99 s to 2.5 min each on 16 vCPUs (Intel Xeon).", "PBEsol+U single point, 2 runs (20 atoms, 16 k-points, spin-polarised): 7 to 10 s each on 4 vCPUs (Intel Xeon).", "PBEsol+U search for the lowest filling of the orbitals (20 atoms, 16 k-points, spin-polarised, light settings): 11 s on 4 vCPUs (Intel Xeon).", "r²SCAN single point with independent-particle optics, 2 runs (20 atoms, 256 k-points, spin-polarised): 56 s (1 k-point for the optics, 63 empty bands) and 10 min (93 empty bands, k·p interpolation between the k-points) on 16 vCPUs (Intel Xeon).", "Together these used 4.0 vCPU-hours."]}}